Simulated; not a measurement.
{"formula": "La3AgSiS7", "space_group": "P6_3", "property": "point defect", "of": {"defect": "F on S's site", "site": ["S", "6c", 0.1194, 0.5935, 0.7659]}, "method": {"name": "HSE06 supercell at one k-point, with the atoms held where r²SCAN left them after a search in PBEsol, and corrected for its size", "program": "VASP 6.6.1, with our DFT code for the band gap and the permittivities, and pydefect 0.10.1 for the correction"}, "notes": ["Only the nearest neighbours are listed, so longer bonds may be left out.", "The remaining notes are on the crystal's structure and ground state.", "r²SCAN puts Cu's and Ag's filled d levels too high, so such a compound's gap is typically 0.6 to 1.1 eV too narrow, and can close."], "caution": "Some of these results are doubtful; see the notes after them.", "structure": {"cell": {"a": 10.497, "c": 5.817}, "sites": [["Ag", "2a", 0, 0, 0], ["La", "6c", 0.121, 0.3596, 0.0363], ["Si", "2b", "1/3", "2/3", 0.6251], ["S", "2b", "1/3", "2/3", 0.2638], ["S", "6c", 0.0868, 0.2637, 0.5243], ["S", "6c", 0.1194, 0.5935, 0.7659]], "relaxed_in": "r²SCAN", "starting_structure": "a measured one from the Crystallography Open Database"}, "values": {"host_band_gap_eV": 2.8, "stable_charges": [1, -1], "transition_levels": [{"charges": "+1/-1", "above_valence_band_eV": 2.46, "below_conduction_band_eV": 0.33}]}, "ground_state": {"method": "r²SCAN", "program": "our DFT code", "energy_above_hull_meV_per_atom": 0, "magnetic_order": "none"}, "notes_on_the_results": {"notes": ["Charges from +1 to −1 were calculated, in a supercell of 48 atoms whose images lie 10.5 Å apart. There, at one mean-value k-point, away from Γ, VASP relaxed 13 defect structures with PBEsol, and then, with r²SCAN, the best at each charge that the defect held. A relaxation stops, often at its first step in the second functional, once it is predicted to gain under 4 meV more in the first or 8 meV in the second, and that gain is counted. One that runs out of steps may have up to 50 meV left. The size correction (after Kumagai and Oba) uses a static permittivity of 14.9 to 15.6 by axis. Of three sites it is on the one that is lowest at a charge of +1, by 0.05 and 0.48 eV in PBEsol. Its other charges were started only there, and on another site its levels may differ.", "VASP then ran HSE06 on three of the defect's structures and on the perfect cell, with the atoms held. Those are the states that were stable in r²SCAN or might become so, and the hybrid hasn't tested any other charge. The valence-band top is the perfect cell's highest level, moved by r²SCAN's step from its k-point to the true top, and the gap of 2.8 eV is HSE06's by our DFT code.", "As the Fermi level rises through the gap, the defect's charge goes from +1 to −1. (+1/−1) lies 2.46 eV above the valence-band top and 0.33 eV below the conduction-band bottom. It takes more than one electron at once (negative U), and there the charge 0 lies 0.27 eV higher by a hydrogen-like estimate.", "Counting from the valence-band top, the study from r²SCAN's energies, in the same gap, has (+1/−1) at 2.39 eV.", "At a charge of +1, it has 1 Si at 1.69 Å and 2 La at 2.86 to 3.22 Å, where S had 1 Si at 2.14 Å and 3 La at 2.92 to 3.10 Å (of which 1 La is now 3.76 Å away), and lies 0.6 Å off the site. At a charge of −1, it has 2 La at 2.35 to 2.46 Å, where S had 1 Si at 2.14 Å and 3 La at 2.92 to 3.10 Å (of which 1 La is now 4.08 Å away and 1 Si is now 3.20 Å away), and lies 1.3 Å off the site.", "Much of the conduction-band bottom lies on La, whose 4f levels r²SCAN misplaces, so the defect's levels are less sure than usual.", "HSE06 often makes so wide a gap too narrow, by a few tenths of an eV or, in the widest, by over 2 eV, so levels may lie further from one edge or both than is given, and one just inside the true gap may be missed."], "on_the_method": {"known_error": "Twenty donors' levels were 0.13 eV from measured ones on average, but the eight deeper than 0.1 eV were 0.3 off and the worst 1.2."}}, "run_times": {"this_property": ["Our DFT code, r²SCAN single point (24 atoms, 36 k-points): 22 s on 4 vCPUs (AMD EPYC).", "Our DFT code, HSE06 single point with band energies (24 atoms, 36 k-points, bands at 2 k-points): 3.0 min on 32 vCPUs (AMD EPYC).", "Our DFT code, r²SCAN single point with band energies (24 atoms, 45 k-points, bands at 4 k-points): 31 s on 4 vCPUs (AMD EPYC).", "Our DFT code, r²SCAN DFPT Γ-point phonons, permittivity and Born charges with their ground state (24 atoms, 45 k-points, further k-points of its own for the field's response): 2.6 min on 16 vCPUs (AMD EPYC).", "pydefect, finite-size charge corrections, 16 runs: 2 to 3 s each on 4 vCPUs, summing to 37 s.", "Its runs, timed or not, include those on the perfect crystal, and the semilocal search for the defect's structures."]}}